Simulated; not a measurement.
{"formula": "CaFeGe2O6", "space_group": "C2/c", "property": "relaxed structure and formation energy", "method": {"name": "r²SCAN+U (U = 2.5 eV on Fe)", "program": "dft", "known_error": "On oxides and halides with a U in our tests, it missed measured formation enthalpies by 0.03 eV per atom and volumes by 1% on average. Its competing phases and elements may have used any of our builds. Put on one zero, their energies agreed within 0.13 meV per atom in nine of ten, but about one magnetic run in fifty ended in another state."}, "notes": ["A learned potential took the relaxation's first steps, and DFT finished it. No distortion of lower symmetry was looked for, except any that an order of spins or orbitals brings, so the crystal may be unstable against one.", "The hull is built from a list of measured and predicted phases of these elements, in the same method. Most of those were relaxed by a learned potential and then loosely by DFT, which in a few left the potential's cell as it was.", "The energies of the metals with a U, and of O₂, F₂ and Cl₂, each have a shift that is fitted to measured formation enthalpies.", "A label such as O1 counts that element's sites, in the structure's order.", "The formation energy is relative to fcc Ca, Fe's fitted energy, diamond Ge and O₂'s fitted energy.", "Its gap is called direct or indirect in the zone of the magnetic cell, which is twice as large as the crystal's primitive cell and folds its bands.", "In our tests on oxides, the gap in r²SCAN with a U missed measured ones by 0.5 eV on average, and was about as often too wide as too narrow.", "r²SCAN+U can choose the wrong magnetic order, or give one to a crystal that really has none."], "caution": "Some of these results are doubtful; see the notes after them.", "structure": {"cell": {"a": 10.187, "b": 9.056, "c": 5.434, "beta": 103.83}, "sites": [["Ca", "4e", 0, 0.1948, 0.25], ["Fe", "4e", 0, 0.588, 0.25], ["Ge", "8f", 0.2139, 0.0985, 0.7714], ["O", "8f", 0.1117, 0.4053, 0.142], ["O", "8f", 0.1323, 0.258, 0.652], ["O", "8f", 0.1427, 0.0332, 0.0233]], "relaxed_in": "r²SCAN+U (U = 2.5 eV on Fe)", "before_relaxation": {"source": "a calculated one from the Materials Project", "space_group": "C2/c", "cell": {"a": 10.305, "b": 9.203, "c": 5.512, "beta": 104.21}, "sites": [["Ca", "4e", 0, 0.1965, 0.25], ["Fe", "4e", 0, 0.5899, 0.25], ["Ge", "8f", 0.214, 0.098, 0.7728], ["O", "8f", 0.111, 0.4062, 0.1413], ["O", "8f", 0.1319, 0.2562, 0.6524], ["O", "8f", 0.1423, 0.0333, 0.0237]]}}, "values": {"formation_energy_eV_per_atom": -2.208, "energy_above_hull_meV_per_atom": 6, "band_gap_eV": 1.48, "gap_is_direct": true, "least_direct_gap_eV": 1.48, "density_g_per_cm3": 4.6, "volume_Å3_per_atom": 12.17, "magnetic_order": "antiferromagnetic", "kind_of_order_is_decided_in_this_method": true, "net_moment_μB_per_formula_unit": 0.0, "dimensions_of_bonding": 3, "is_polar": false, "nearest_neighbours_Å": {"Ge–O": 1.71, "Fe–O": 2.1, "Ca–O": 2.35}, "neighbours": {"Ca": "8 O at 2.35 to 2.75 Å", "Fe": "6 O (2 at 2.10, 2 at 2.16 and 2 at 2.17 Å) [FeO₆ octahedron, angles 80 to 97°]", "Ge": "4 O at 1.71 to 1.82 Å [GeO₄ tetrahedron, angles 101 to 120°]", "O1": "1 Ge at 1.73 Å, 2 Fe at 2.16 and 2.17 Å and 1 Ca at 2.36 Å", "O2": "1 Ge at 1.71 Å, 1 Fe at 2.10 Å (Ge–O–Fe 138°) and 1 Ca at 2.35 Å", "O3": "2 Ge at 1.80 and 1.82 Å (128° apart) and 2 Ca at 2.57 and 2.75 Å"}, "shortest_distances_of_other_pairs_Å": {"Fe–Fe": 3.15, "Ge–Ge": 3.25, "Ca–Ge": 3.25, "Ca–Fe": 3.35, "Fe–Ge": 3.39}, "lowest_mixture_of_other_formulas": [{"formula": "CaGe2O5", "space_group": "Pbam", "share_of_atoms": 0.457, "formation_energy_eV_per_atom": -2.377, "structure_is_from": "the Materials Project"}, {"formula": "Ca3Fe2Ge3O12", "space_group": "Ia-3d", "share_of_atoms": 0.286, "formation_energy_eV_per_atom": -2.442, "structure_is_from": "the Materials Project"}, {"formula": "Fe2GeO4", "space_group": "Fd-3m", "share_of_atoms": 0.25, "formation_energy_eV_per_atom": -1.718, "structure_is_from": "the Materials Project"}, {"formula": "Ge", "share_of_atoms": 0.007}], "energy_above_that_mixture_meV_per_atom": 6}, "notes_on_the_results": {"notes": ["Through its 8 O, Ca shares edges with 2 Ca, 3 Fe and 4 Ge, and corners with 4 Ge. Through its 6 O, Fe shares edges with 3 Ca and 2 Fe, and corners with 6 Ge. Through its 4 O, Ge shares edges with 2 Ca, and corners with 2 Ca, 3 Fe and 2 Ge (Ge–O–Ge 128°).", "The CaGe₂O₅ in the mixture lies 2 meV per atom below a measured form, which is in space group P-1 (COD 8103645).", "No other structure of this formula was found to lie lower.", "Occupations of the d shells' natural orbitals, out of 1 for each spin, with U = 2.5 eV on Fe: Fe, majority 1.00 × 3, 0.99 × 2 and minority 0.98, 0.10, 0.09, 0.03 × 2.", "The electrons with a U may settle in several states, and this is the lowest that a search found in this cell."]}, "run_times": {"relaxation_and_ground_state": ["The learned potential PET-OMat, first guess at the structure, which DFT may not use (20 atoms): 9 s on 4 vCPUs (AMD EPYC).", "r²SCAN+U single point, 9 runs (20 atoms): from 11 s (40 k-points, light settings) to 67 s (40 k-points, spin-polarised) on 4 vCPUs, summing to 3.6 min.", "r²SCAN+U single point, 13 runs (spin-polarised): from 8 s (40 atoms, 20 k-points, light settings) to 37 s (40 atoms, 80 k-points) on 16 vCPUs (AMD EPYC), summing to 3.4 min.", "r²SCAN+U search for the lowest filling of the orbitals, 2 runs (spin-polarised, light settings): 21 s (40 atoms, 6 k-points) and 1.9 min (20 atoms, 12 k-points) on 4 vCPUs.", "r²SCAN+U relaxation (20 atoms, 40 k-points, spin-polarised, 6 steps): 19 s on 16 vCPUs (AMD EPYC).", "r²SCAN+U single point with band energies, 2 runs (40 atoms, 80 k-points, spin-polarised): 38 s (bands at 21 k-points) and 72 s (bands at 58 k-points) on 16 vCPUs (AMD EPYC).", "Together these used 1.9 vCPU-hours."]}}